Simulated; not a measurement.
{"formula": "Ni2MnPtO8", "space_group": "P2/m", "property": "relaxed structure and formation energy", "method": {"name": "r²SCAN+U (U = 2.4 eV on Ni and 1.7 eV on Mn)", "program": "dft", "known_error": "On oxides and halides with a U in our tests, it missed measured formation enthalpies by 0.03 eV per atom and volumes by 1% on average. Its competing phases and elements may have used any of our builds. Put on one zero, their energies agreed within 0.13 meV per atom in nine of ten, but about one magnetic run in fifty ended in another state."}, "notes": ["A learned potential took the relaxation's first steps, and DFT finished it. No distortion of lower symmetry was looked for, except any that an order of spins or orbitals brings, so the crystal may be unstable against one.", "The values with spin–orbit coupling rest on a further run, with no atom moved and the spins started along c. All the others leave it out.", "The hull is built from a list of measured and predicted phases of these elements, in the same method. Most of those were relaxed by a learned potential and then loosely by DFT, which in a few left the potential's cell as it was.", "The energies of the metals with a U, and of O₂, F₂ and Cl₂, each have a shift that is fitted to measured formation enthalpies.", "The states at the Fermi level are averaged over about 0.1 eV.", "A label such as O1 counts that element's sites, in the structure's order.", "The formation energy is relative to Ni's fitted energy, Mn's fitted energy, fcc Pt and O₂'s fitted energy.", "Our list of phases has no other structure of this formula, so none was compared.", "The magnetic orders were compared without spin–orbit coupling, which is strong on Pt, and can change which is lowest.", "r²SCAN+U can choose the wrong magnetic order, or give one to a crystal that really has none."], "caution": "Some of these results are doubtful; see the notes after them.", "values": {"formation_energy_eV_per_atom": -0.955, "energy_above_hull_meV_per_atom": 123, "band_gap_eV": 0.0, "states_at_fermi_level_per_eV_per_atom": 0.28, "unenhanced_sommerfeld_coefficient_mJ_per_K2_per_mol_of_atoms": 0.66, "density_g_per_cm3": 7.14, "volume_Å3_per_atom": 9.6, "magnetic_order": "ferrimagnetic", "kind_of_order_is_decided_in_this_method": true, "net_moment_μB_per_formula_unit": 3.0, "formation_energy_with_spin_orbit_eV_per_atom": -0.964, "band_gap_with_spin_orbit_eV": 0.0, "states_at_fermi_level_with_spin_orbit_per_eV_per_atom": 0.29, "dimensions_of_bonding": 3, "is_polar": false, "nearest_neighbours_Å": {"Mn–O": 1.89, "Ni–O": 1.9, "Pt–O": 1.92}, "neighbours": {"Ni": "6 O (2 at 1.90 and 4 at 1.93 Å) [NiO₆ octahedron, angles 77 to 101°]", "Mn": "6 O at 1.89 Å [MnO₆ octahedron, angles 82 to 98°]", "Pt": "6 O (2 at 1.92 and 4 at 1.97 Å) [PtO₆ octahedron, angles 78 to 102°]", "O1": "1 Mn at 1.89 Å and 2 Ni at 1.90 Å", "O2": "1 Pt at 1.92 Å and 2 Ni at 1.93 Å", "O3": "1 Mn at 1.89 Å, 1 Ni at 1.93 Å and 1 Pt at 1.97 Å"}, "shortest_distances_of_other_pairs_Å": {"Ni–Ni": 2.91, "Mn–Pt": 2.96, "Ni–Mn": 3.42, "Ni–Pt": 3.45}, "lowest_mixture_of_other_formulas": [{"formula": "NiMnO3", "space_group": "R-3", "share_of_atoms": 0.417, "formation_energy_eV_per_atom": -1.655, "structure_is_from": "the Materials Project"}, {"formula": "PtO2", "space_group": "Pnnm", "share_of_atoms": 0.25, "formation_energy_eV_per_atom": -0.724, "structure_is_from": "the Materials Project"}, {"formula": "Ni7O8", "space_group": "Fm-3m", "share_of_atoms": 0.179, "formation_energy_eV_per_atom": -1.166, "structure_is_from": "our own calculations"}, {"formula": "O2", "share_of_atoms": 0.155}], "energy_above_that_mixture_meV_per_atom": 123}, "structure": {"cell": {"a": 4.325, "b": 5.929, "c": 4.492, "beta": 90.73}, "sites": [["Ni", "2i", 0, 0.2457, 0], ["Mn", "1g", 0.5, 0, 0.5], ["Pt", "1h", 0.5, 0.5, 0.5], ["O", "2m", 0.2259, 0, 0.1678], ["O", "2n", 0.2233, 0.5, 0.1613], ["O", "4o", 0.2734, 0.2417, 0.665]], "relaxed_in": "r²SCAN+U (U = 2.4 eV on Ni and 1.7 eV on Mn)", "before_relaxation": {"source": "a calculated one from the Alexandria database", "space_group": "P2/m", "cell": {"a": 4.394, "b": 6.023, "c": 4.707, "beta": 92.5}, "sites": [["Ni", "2i", 0, 0.2469, 0], ["Mn", "1g", 0.5, 0, 0.5], ["Pt", "1h", 0.5, 0.5, 0.5], ["O", "2m", 0.2368, 0, 0.1659], ["O", "2n", 0.2243, 0.5, 0.168], ["O", "4o", 0.2768, 0.2437, 0.6575]]}}, "notes_on_the_results": {"notes": ["Through its 6 O, Ni shares edges with 2 Ni, and corners with 4 Mn and 4 Pt. Through its 6 O, Mn shares edges with 2 Pt, and corners with 8 Ni. Through its 6 O, Pt shares edges with 2 Mn, and corners with 8 Ni.", "Occupations of the d shells' natural orbitals, out of 1 for each spin, with U = 1.7 eV on Mn and 2.4 eV on Ni: Ni, majority 0.99 × 2, 0.98, 0.81, 0.80 and minority 1.00, 0.99 × 2, 0.28, 0.26; Mn, majority 0.99, 0.98, 0.96, 0.57, 0.52 and minority 0.30, 0.29, 0.15, 0.13, 0.07.", "The electrons with a U may settle in several states, and this is the lowest that a search found in this cell.", "The crystal comes out as a metal with its U, which suits insulators: a U favours moments, and an order of charges or orbitals that would open a gap can be missed."]}, "run_times": {"relaxation_and_ground_state": ["The learned potential PET-OMat, first guess at the structure, which DFT may not use (12 atoms): 10 s on 4 vCPUs (AMD EPYC).", "r²SCAN+U single point, 19 runs (12 atoms): from 11 s (54 k-points, spin-polarised, light settings) to 25 s (72 k-points, spin-polarised) on 4 vCPUs (AMD EPYC), summing to 6.1 min.", "r²SCAN+U single point, 24 runs (spin-polarised): from 11 s (12 atoms, 240 k-points, light settings) to 45 s (12 atoms, 768 k-points) on 16 vCPUs (AMD EPYC), summing to 9.6 min.", "r²SCAN+U search for the lowest filling of the orbitals, 3 runs (12 atoms, 24 k-points, spin-polarised, light settings): 11 to 25 s each on 4 vCPUs (AMD EPYC), summing to 54 s.", "r²SCAN+U relaxation, 2 runs (12 atoms, spin-polarised): 35 s (350 k-points, 6 steps) and 42 s (320 k-points, 9 steps) on 16 vCPUs (AMD EPYC).", "r²SCAN+U single point (48 atoms, 64 k-points, spin-polarised, light settings): 67 s on 16 vCPUs (AMD EPYC).", "r²SCAN+U single point with band energies, 3 runs (12 atoms, 768 k-points, spin-polarised): from 26 s (bands at 20 k-points) to 35 s (bands at 524 k-points) on 16 vCPUs (AMD EPYC), summing to 88 s.", "r²SCAN+U single point with density of states (12 atoms, 180 k-points, 1,440-point k-mesh for the density of states, spin-polarised): 14 s on 16 vCPUs (AMD EPYC).", "r²SCAN+U+SOC single point with density of states (12 atoms, 180 k-points, 1,440-point k-mesh for the density of states): 3.3 min on 16 vCPUs (AMD EPYC).", "Together these used 5.0 vCPU-hours."]}}